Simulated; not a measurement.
{"material": "amorphous GeSb₂Te₄", "nominal_atomic_percent": {"Ge": 14.29, "Sb": 28.57, "Te": 57.14}, "how_its_cells_were_made": "A learned potential (a NEP) cooled 6 melts of about 98 atoms (starting temperature 1200 K) at 0.7 to 6.3 K/ps, under 0.3 GPa, and another, PET-MAD, annealed them. VASP, in r²SCAN+rVV10 without spin, then relaxed each glass's atoms and volume at 0 K. The melts were cooled under a load, which was chosen to bring six trial glasses near their measured densities. So fast a quench leaves more disorder than a real glass has, and the composition may really crystallise or unmix.", "cell": "Number 5 of 6. One cell's values scatter about the glass's.", "atoms_in_the_cell": {"Ge": 14, "Sb": 28, "Te": 56}, "structure": {"method": "A learned potential's quench, last relaxed in r²SCAN+rVV10 by our DFT code.", "cubic_cell_side_angstrom": 14.829, "positions_angstrom": {"Ge": [[6.08, 5.01, 7.13], [4.44, 13.5, 10.31], [7.19, 13.78, 13.89], [3.17, 9.88, 10.22], [2.75, 7.46, 7.35], [0.26, 9.08, 0.06], [4.99, 2.87, 10.2], [10.1, 14.3, 0.28], [13.12, 1.79, 10.58], [4.09, 1.04, 13.61], [13.32, 8.18, 10.98], [1.55, 7.05, 3.79], [12.0, 12.04, 0.51], [10.71, 11.79, 6.74]], "Sb": [[2.7, 1.65, 3.14], [13.75, 4.19, 4.11], [6.28, 7.93, 2.68], [14.64, 10.21, 7.91], [13.19, 9.87, 3.79], [4.32, 10.0, 14.01], [9.56, 2.96, 5.65], [9.0, 11.45, 4.68], [9.04, 1.97, 11.97], [14.58, 4.86, 0.26], [5.78, 13.91, 3.0], [11.96, 7.0, 14.71], [13.53, 0.31, 3.14], [5.07, 0.88, 6.7], [1.84, 3.79, 7.92], [10.52, 9.58, 8.18], [9.57, 1.65, 3.1], [0.66, 2.62, 13.26], [2.86, 11.35, 2.96], [12.1, 0.35, 7.32], [10.04, 5.35, 10.49], [1.17, 13.07, 14.11], [3.77, 11.47, 6.71], [7.55, 6.74, 13.99], [12.76, 1.31, 13.22], [7.34, 8.07, 10.14], [3.49, 6.08, 14.64], [8.95, 7.2, 3.91]], "Te": [[8.16, 1.51, 14.61], [13.59, 7.39, 2.23], [7.44, 4.31, 11.6], [7.31, 9.36, 0.42], [9.71, 5.95, 1.15], [14.74, 3.89, 10.67], [10.94, 14.21, 4.03], [12.16, 2.48, 1.91], [0.99, 0.9, 0.96], [5.44, 10.91, 4.08], [8.56, 6.39, 8.14], [4.81, 7.51, 12.42], [6.88, 2.58, 8.18], [11.44, 5.0, 5.51], [1.58, 10.5, 12.75], [0.28, 6.03, 5.97], [0.96, 8.1, 9.63], [13.22, 13.11, 13.1], [1.64, 9.62, 5.37], [8.17, 10.77, 9.82], [5.95, 0.61, 11.52], [9.54, 13.02, 12.81], [2.85, 13.91, 4.63], [2.98, 1.37, 8.93], [5.91, 13.3, 8.0], [11.12, 2.53, 9.08], [4.88, 9.08, 8.03], [4.04, 6.51, 4.96], [12.54, 8.18, 6.7], [7.51, 4.64, 4.58], [1.91, 12.05, 8.99], [13.18, 12.37, 6.08], [12.64, 6.4, 8.97], [14.34, 11.82, 2.0], [3.74, 3.78, 5.55], [3.02, 8.66, 1.39], [5.16, 1.73, 1.83], [8.07, 12.86, 1.51], [14.1, 14.63, 9.24], [1.9, 4.67, 2.1], [3.93, 12.8, 0.64], [3.71, 5.5, 9.19], [9.88, 13.72, 8.28], [1.93, 14.81, 11.98], [10.53, 9.96, 2.76], [11.06, 3.74, 12.99], [5.71, 11.31, 11.3], [12.65, 10.65, 9.99], [14.63, 1.82, 5.39], [8.17, 9.14, 6.12], [7.47, 0.11, 5.06], [12.32, 9.74, 13.86], [5.95, 5.4, 1.28], [3.51, 3.62, 12.81], [0.7, 6.8, 13.28], [9.72, 7.86, 11.89]]}}, "density": {"method": "The volume that VASP's r²SCAN+rVV10 gave after the learned potential's quench.", "known_error": "It was about 4% under the measured density in 32 chalcogenide glasses and films.", "g_per_cm3": 5.89}, "thermal_conductivity": {"method": "Calculated by the harmonic theory of Allen and Feldman, in r²SCAN+rVV10 without spin, by our plane-wave PAW DFT code. That relaxed the cell's atoms again at its volume, to 0.003 eV/Å, and found its force constants by perturbation theory, at 300 eV and Γ. They were interpolated to 4×4×4 wavevectors. The long-ranged forces of the Born charges are left out in this cell, where the filled and empty levels at that k-point, which may be a defect's, lie within 0.5 eV, and the levels there are smeared by 0.05 eV. A mode's diffusivity sums its couplings to the others by the heat flux, and we gave that sum's delta function a Gaussian's standard deviation of 0.28 meV, which is four spacings of the lower half of the modes. The modes have Bose–Einstein statistics, and the structure is frozen at every temperature. Anharmonicity, the long free paths of sound waves, any electrons' heat and a film's interfaces are left out.", "known_error": "It usually reads low, and it failed its check on changes. For about 35 chalcogenide glasses and films at room temperature, it gave a median of about 0.75 of the measured value, and 0.6 to 1.15 for eight in ten. Most bulk selenides read about 0.7, as did Ge₂Sb₂Te₅, the best-measured film, while one laboratory's films and two Te-rich glasses mostly read high. It followed the changes among bulk Ge–Ga–Se glasses, but among like tellurides it did worse than assuming none. Other temperatures are unchecked, and many such glasses soften or crystallise below 600 K.", "at_300_k_w_per_m_k": 0.201, "along_x_y_and_z_at_300_k_w_per_m_k": [0.194, 0.209, 0.199], "by_temperature_w_per_m_k": {"100 K": 0.185, "150 K": 0.194, "200 K": 0.198, "250 K": 0.2, "300 K": 0.201, "400 K": 0.202, "500 K": 0.202, "600 K": 0.202}}, "notes_on_the_results": {"remarks": ["5 of the 6 melts showed Bragg peaks at first, and ended amorphous only when cooled again, faster."]}, "run_times": ["r²SCAN+rVV10 relaxation, perturbation theory and Allen–Feldman sums in our DFT code (98 atoms): 1,043 s on 16 vCPUs (AMD EPYC)."]}